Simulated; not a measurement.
{"material": "amorphous Si₈₃N₁₀H₇ at 2.191 g/cm³", "nominal_atomic_percent": {"H": 7.0, "N": 10.0, "Si": 83.0}, "how_its_cells_were_made": "Learned potentials (NEPs) cooled 6 melts of about 106 atoms (starting temperature 2700 to 3400 K) at 6.9 to 470 K/ps, at the stated density. Of several coolings of each, the amorphous one of lowest energy was annealed by the learned potential PET-MAD. The amorphous ones were 4 from NEP89 and 2 from the NEP fitted to PBEsol. VASP, in r²SCAN+rVV10 without spin, then relaxed each glass's atoms at 0 K. Springs hindered gas molecules from forming while it was hot. The density is an input. So fast a quench leaves far more dangling bonds than a real film has, and the composition may really crystallise or unmix.", "cell": "Number 2 of 6. One cell's values scatter about the glass's.", "atoms_in_the_cell": {"H": 8, "N": 10, "Si": 87}, "structure": {"method": "A learned potential's quench, last relaxed in r²SCAN+rVV10 by our DFT code.", "cubic_cell_side_angstrom": 12.523, "positions_angstrom": {"H": [[2.78, 0.05, 8.61], [4.8, 4.2, 0.82], [10.22, 1.87, 8.9], [4.0, 9.0, 8.77], [7.22, 1.45, 6.09], [10.97, 9.64, 10.23], [5.66, 1.08, 7.62], [8.34, 0.85, 8.55]], "N": [[7.59, 0.83, 5.38], [10.25, 4.51, 1.33], [11.04, 6.47, 11.85], [0.53, 8.3, 12.48], [5.36, 4.3, 3.3], [4.93, 8.98, 9.2], [0.08, 7.71, 9.65], [8.87, 4.55, 11.84], [4.81, 6.62, 1.66], [5.22, 1.84, 5.06]], "Si": [[8.31, 7.1, 1.51], [8.87, 4.03, 4.2], [5.11, 9.98, 10.63], [7.47, 3.64, 7.89], [11.66, 3.46, 7.0], [2.72, 9.88, 6.57], [9.38, 10.44, 3.24], [8.89, 6.43, 3.76], [6.99, 3.75, 2.7], [4.52, 1.26, 0.72], [1.59, 0.61, 9.35], [9.24, 0.62, 5.74], [8.53, 4.84, 1.05], [8.35, 8.33, 10.73], [11.69, 9.26, 0.53], [10.78, 3.72, 2.76], [6.31, 0.75, 4.2], [11.2, 7.03, 3.96], [8.04, 11.96, 12.29], [2.05, 5.88, 11.88], [5.53, 7.02, 6.34], [6.57, 1.6, 2.05], [3.68, 11.55, 1.06], [5.26, 10.15, 2.21], [6.61, 3.07, 10.24], [3.03, 10.3, 11.63], [6.41, 11.97, 10.51], [2.49, 2.97, 4.81], [0.09, 7.04, 11.32], [10.39, 1.89, 10.39], [10.62, 12.5, 4.0], [8.91, 5.34, 8.58], [6.13, 6.74, 0.5], [3.89, 8.11, 1.97], [8.6, 1.41, 0.88], [0.52, 1.56, 7.43], [3.48, 4.6, 10.46], [2.16, 2.27, 0.58], [1.75, 11.85, 2.45], [0.09, 5.14, 3.32], [7.87, 9.98, 5.08], [9.2, 10.87, 6.97], [0.29, 0.63, 1.09], [9.04, 7.15, 7.12], [11.35, 9.71, 7.13], [6.57, 8.87, 12.1], [4.57, 1.13, 6.58], [2.46, 8.13, 3.81], [11.22, 7.48, 6.41], [1.08, 11.08, 10.46], [12.1, 3.48, 10.86], [0.88, 9.91, 3.64], [3.22, 7.65, 5.95], [11.26, 4.71, 8.97], [5.5, 4.68, 6.78], [3.84, 11.67, 5.61], [4.33, 4.97, 2.03], [10.63, 4.78, 12.14], [8.56, 2.86, 11.48], [9.37, 2.93, 6.35], [7.28, 6.49, 9.78], [12.49, 6.59, 8.28], [7.6, 7.63, 5.33], [1.9, 5.95, 7.01], [12.19, 9.41, 9.39], [1.96, 4.62, 1.52], [8.42, 11.97, 9.09], [2.76, 2.25, 10.78], [3.46, 4.5, 8.05], [0.22, 0.21, 5.44], [8.27, 8.99, 8.45], [10.0, 12.13, 10.94], [5.79, 5.17, 11.09], [11.98, 11.46, 12.11], [6.14, 8.07, 8.36], [2.26, 0.6, 4.34], [2.72, 2.46, 7.09], [4.78, 3.53, 4.77], [7.53, 10.24, 1.31], [9.96, 7.77, 12.36], [0.59, 10.51, 5.89], [11.33, 9.11, 2.86], [0.78, 4.47, 5.45], [2.32, 8.22, 0.06], [10.77, 1.43, 2.15], [5.05, 1.41, 10.89], [5.73, 11.0, 4.35]]}}, "density": {"method": "It's an input.", "g_per_cm3": 2.19}, "pressure": {"method": "The static pressure at that density, in r²SCAN+rVV10 by our DFT code.", "known_error": "It was within 1.5 GPa of VASP's in 19 films. It depends on the quench, and isn't a prediction of a deposited film's stress.", "gpa": -3.5}, "thermal_conductivity": {"method": "Calculated by the harmonic theory of Allen and Feldman, in r²SCAN+rVV10 without spin, by our plane-wave PAW DFT code. That relaxed the cell's atoms again at its volume, to 0.003 eV/Å, and found its force constants by perturbation theory, at 500 eV and the k-point (¼, ¼, ¼). They were interpolated to 4×4×4 wavevectors, with the long-ranged forces of the Born charges. A mode's diffusivity sums its couplings to the others by the heat flux, and we gave that sum's delta function a Gaussian's standard deviation of 1.1 meV, which is four spacings of the lower half of the modes. The modes have Bose–Einstein statistics, and the structure is frozen at every temperature. Anharmonicity, the long free paths of sound waves, any electrons' heat and a film's interfaces are left out.", "known_error": "It failed its check, and can read far too low. For 17 films of silicon nitride, silicon and carbon at room temperature, it gave a median 0.7 of the measured value, and 0.4 to 1.0 for eight in ten. It told them apart no better than one constant does. Hydrogenated silicon came out at a third of the measured value, and a bulk diamond-like carbon at under a tenth. Three carbon films read 0.8 to 1.5 at room temperature, and 0.4 to 0.9 at 100 K.", "cautions": ["Some of these results are doubtful; see the notes after them."], "at_300_k_w_per_m_k": 0.685, "along_x_y_and_z_at_300_k_w_per_m_k": [0.727, 0.698, 0.63], "by_temperature_w_per_m_k": {"100 K": 0.414, "150 K": 0.545, "200 K": 0.617, "250 K": 0.659, "300 K": 0.685, "400 K": 0.713, "500 K": 0.728, "600 K": 0.736}, "notes_on_the_results": {"cautions": ["In this cell, halving or doubling the Gaussian changes the value at 100 K by 13%."]}}, "dielectric_response": {"method": "Perturbation theory in r²SCAN+rVV10 by our DFT code, on a shifted 2×2×2 mesh, with the ions' part from the harmonic modes at Γ. One soft mode can dominate that part in a cell.", "known_error": "These weren't checked against measurements, and defect levels in a quenched cell's gap can inflate them. In 16 cells the electronic constant was a median 7% above that of a method in VASP, and the static one 11%.", "electronic_dielectric_constant": 15.7, "static_dielectric_constant": 18.5, "mean_born_charges_e": {"H": -0.53, "N": -3.38, "Si": 0.44}}, "run_times": ["r²SCAN+rVV10 relaxation, perturbation theory with a field and Allen–Feldman sums in our DFT code (105 atoms): 1,609 s on 16 vCPUs (AMD EPYC)."]}